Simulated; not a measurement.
{"formula": "KPbPuBr6", "space_group": "P4_2nm", "property": "relaxed structure and formation energy", "method": {"name": "r²SCAN+U (U = 1 eV on Pu)", "program": "dft", "known_error": "On 18 oxides and halides of Np and Pu in our tests, each left out of the fit of its elements' energies, it missed measured formation enthalpies by 0.04 eV per atom on average, but, partly against estimated enthalpies, it put some halides 0.05 to 0.27 too low."}, "notes": ["A learned potential took the relaxation's first steps, and DFT finished it. No distortion of lower symmetry was looked for, except any that an order of spins or orbitals brings, so the crystal may be unstable against one.", "The values with spin–orbit coupling rest on a further run, with no atom moved and the spins started along c. All the others leave it out. Without spin–orbit coupling, the formation energy of a compound of Pb or Bi is probably too low.", "The hull is built from a list of measured and predicted phases of these elements, in the same method. Most of those were relaxed by a learned potential and then loosely by DFT, which in a few left the potential's cell as it was.", "The energies of the metals with a U, and of O₂, F₂ and Cl₂, each have a shift that is fitted to measured formation enthalpies.", "The density takes Pu's mass number as 244.", "A label such as Br1 counts that element's sites, in the structure's order.", "The formation energy is relative to bcc K, fcc Pb, Pu's fitted energy and solid Br₂.", "Our list of phases has no other structure of this formula, so none was compared.", "The moments on plutonium are the spins alone, without the orbital moment, which opposes the spin and is usually as large or larger. The real moments on plutonium, and their order, may be quite different, or they may vanish. With five 5f electrons plutonium's real moment is about 1 μB at most, and with six it is zero, so a larger spin here doesn't mean a larger real moment.", "Plutonium has no stable isotope, so this crystal is radioactive.", "The formation energy isn't corrected for spin–orbit coupling.", "Without spin–orbit coupling, the gap in r²SCAN+U of a compound of Pb, Bi or Po can be far wider than the real one, as it is in PbTe and Bi₂Te₃.", "With spin–orbit coupling a gap in r²SCAN+U is usually too narrow, so it needn't be nearer the real one than the gap without.", "r²SCAN+U can choose the wrong magnetic order, or give one to a crystal that really has none."], "caution": "Some of these results are doubtful; see the notes after them.", "values": {"formation_energy_eV_per_atom": -1.666, "energy_above_hull_meV_per_atom": 37, "band_gap_eV": 1.97, "gap_is_direct": true, "least_direct_gap_eV": 1.97, "density_g_per_cm3": 4.57, "volume_Å3_per_atom": 39.19, "magnetic_order": "ferromagnetic", "kind_of_order_is_decided_in_this_method": false, "net_moment_μB_per_formula_unit": 5.0, "band_gap_with_spin_orbit_eV": 1.72, "dimensions_of_bonding": 3, "is_polar": true, "nearest_neighbours_Å": {"Pu–Br": 2.89, "Pb–Br": 3.02, "K–Br": 3.2}, "neighbours": {"K": "6 Br (2 at 3.20 and 4 at 3.24 Å) [KBr₆ octahedron, angles 77 to 99°]", "Pb": "6 Br (2 at 3.02, 2 at 3.04 and 2 at 3.08 Å) [PbBr₆ octahedron, angles 76 to 97°]", "Pu": "6 Br (2 at 2.89 and 4 at 2.90 Å) [PuBr₆ octahedron, angles 79 to 96°]", "Br1": "1 Pu at 2.90 Å, 1 Pb at 3.02 Å and 1 K at 3.20 Å", "Br2": "1 Pu at 2.90 Å, 1 Pb at 3.04 Å and 1 K at 3.24 Å", "Br3": "1 Pu at 2.89 Å, 1 Pb at 3.08 Å and 1 K at 3.24 Å"}, "lowest_mixture_of_other_formulas": [{"formula": "K2PuBr5", "space_group": "Pnma", "share_of_atoms": 0.444, "formation_energy_eV_per_atom": -2.038, "structure_is_by_analogy": true}, {"formula": "PbBr2", "space_group": "C2/c", "share_of_atoms": 0.333, "formation_energy_eV_per_atom": -1.07, "structure_is_from": "our own calculations"}, {"formula": "PuBr3", "space_group": "C2/m", "share_of_atoms": 0.222, "formation_energy_eV_per_atom": -1.983, "structure_is_from": "the Materials Project"}], "energy_above_that_mixture_meV_per_atom": 37}, "structure": {"cell": {"a": 7.146, "c": 13.814}, "sites": [["K", "2a", 0, 0, 0], ["Pb", "2a", 0, 0, 0.3323], ["Pu", "2a", 0, 0, 0.666], ["Br", "4c", 0.1836, 0.1836, 0.5043], ["Br", "4c", 0.1998, 0.1998, 0.8164], ["Br", "4c", 0.2145, 0.2145, 0.1742]], "relaxed_in": "r²SCAN+U (U = 1 eV on Pu)", "before_relaxation": {"source": "a calculated one from the Alexandria database", "space_group": "P4_2nm", "cell": {"a": 7.195, "c": 13.907}, "sites": [["K", "2a", 0, 0, 0], ["Pb", "2a", 0, 0, 0.3316], ["Pu", "2a", 0, 0, 0.6659], ["Br", "4c", 0.1811, 0.1811, 0.5054], ["Br", "4c", 0.1989, 0.1989, 0.8144], ["Br", "4c", 0.2162, 0.2162, 0.1757]]}}, "notes_on_the_results": {"notes": ["Through its 6 Br, Pb shares an edge with 1 Pu, and corners with 4 Pu. Through its 6 Br, Pu shares an edge with 1 Pb, and corners with 4 Pb. That count leaves out K.", "The PbBr₂ in the mixture lies 8 meV per atom below a measured form, which is in space group Pnma (COD 9009196).", "The magnetic order is undecided, since the lowest states are too close to rank with confidence. The spins lie 7.1 Å or more apart and hardly couple, so they would be paramagnetic at all but the lowest temperatures.", "An order of the f orbitals shifts atoms by up to 0.04 Å, which is averaged out in the structure that is given.", "Occupations of the f shells' natural orbitals, out of 1 for each spin, with U = 1 eV on Pu: Pu, majority 1.00, 0.99 × 4, 0.07 × 2 and minority 0.04 × 2, 0.03, 0.01 × 3, 0.00. These 5f orbitals are found without spin–orbit coupling, which would mix them, so the real states are combinations of them.", "The electrons with a U may settle in several states, and this is the lowest that a search found in this cell. The orbitals with a U have less symmetry than the starting structure, and the atoms were free to follow.", "The band gap is direct, at A. Both edges of the gap belong to the majority spin. The valence bands are as high at Γ, to within 0.01 eV."]}, "run_times": {"relaxation_and_ground_state": ["The learned potential PET-OMat, first guess at the structure, which DFT may not use (18 atoms): 7 s on 4 vCPUs (AMD EPYC).", "r²SCAN+U single point, 8 runs (18 atoms, spin-polarised): from 65 s (8 k-points, light settings) to 20 min (18 k-points) on 4 vCPUs (Intel Xeon), summing to 37 min.", "r²SCAN+U single point, 13 runs (spin-polarised, light settings): from 14 s (36 atoms, 9 k-points) to 1.9 min (36 atoms, 12 k-points) on 16 vCPUs, summing to 9.3 min.", "r²SCAN+U search for the lowest filling of the orbitals, 3 runs (18 atoms, 4 k-points, spin-polarised, light settings): 86 s to 8.8 min each on 4 vCPUs (Intel Xeon), summing to 16 min.", "r²SCAN+U relaxation, 6 runs (spin-polarised): from 3.4 min (18 atoms, 18 k-points, 2 steps) to 27 min (36 atoms, 32 k-points, 2 steps) on 16 vCPUs (Intel Xeon), summing to 67 min.", "r²SCAN+U single point with band energies, 3 runs (18 atoms, spin-polarised): from 19 s (8 k-points, bands at 13 k-points) to 3.4 min (64 k-points, bands at 42 k-points) on 16 vCPUs, summing to 6.5 min.", "r²SCAN+U+SOC single point with band energies (18 atoms, 8 k-points, bands at 13 k-points): 7.5 min on 16 vCPUs (Intel Xeon).", "r²SCAN+U+SOC single point with band energies (18 atoms, 8 k-points, with a search for the band edges over many further k-points): 44 min on 32 vCPUs (Intel Xeon).", "Together these used 51 vCPU-hours."]}}